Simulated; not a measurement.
{"formula": "NdMnB4", "space_group": "Pbam", "property": "altermagnetism and spin splitting", "method": {"name": "r²SCAN", "program": "our DFT code", "known_error": "Its classing of a given order agreed with a second analysis for all 137 antiferromagnets in our tests, so it is as sure as the calculated order and structure."}, "notes": ["In the calculated order, spins are parallel out to 4.37 Å, and opposed in all of the Mn–Mn pairs at 4.90 Å and in half at 4.92 Å. The real crystal's pattern can be another.", "The class leaves out the moments of the 4f electrons that are held in the core, and so holds only while those have no order of their own.", "The remaining notes are on the crystal's structure and ground state.", "Nd is calculated as trivalent, with its 4f electrons held in the core, so their moment and levels are left out. Its PAW file is pslibrary's, regenerated with an added f projector that was set by agreement with VASP.", "r²SCAN can give a metal moments that are too large, or that the real one lacks, and can choose the wrong order."], "caution": "The crystal's structure or ground state is in some doubt; see the notes after the results.", "structure": {"cell": {"a": 6.058, "b": 11.755, "c": 3.536}, "sites": [["Nd", "4g", 0.1253, 0.1513, 0], ["Mn", "4g", 0.1314, 0.4147, 0], ["B", "4h", 0.0222, 0.688, 0.5], ["B", "4h", 0.111, 0.5455, 0.5], ["B", "4h", 0.1411, 0.9669, 0.5], ["B", "4h", 0.2198, 0.8168, 0.5]], "relaxed_in": "r²SCAN", "starting_structure": "a calculated one from the Materials Project"}, "values": {"is_altermagnet_without_4f_moments": false, "largest_spin_moment_within_a_sphere_without_4f_moments_μB": 2.55, "best_other_order_less_best_altermagnet_meV_per_magnetic_atom": -7.4}, "ground_state": {"method": "r²SCAN", "program": "our DFT code", "energy_above_hull_meV_per_atom": 36, "magnetic_order_without_4f_moments": "antiferromagnetic"}, "notes_on_the_results": {"notes": ["It isn't an altermagnet, since a translation takes one spin's atoms to the other's, which makes the two spins' bands the same at every k-point. Of the orders that were searched, the best altermagnet lies 7.4 meV per Mn higher. That compares the best order of each sort on the structure and k-points of the search's rougher runs, and so leaves out what each gains by relaxing. The two oppose about the same shares of the near pairs of spins, so a list of orders by those shares may show them as one.", "The remaining notes are on the crystal's structure and ground state.", "Learned potentials relaxed some other structures of this formula and put them higher, and DFT didn't calculate them, so one may still be lower."]}}